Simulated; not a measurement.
{"formula": "MnRh3In2", "space_group": "Cmmm", "property": "plasma frequency and Fermi velocity", "method": {"name": "r²SCAN", "program": "The DFT code and BoltzTraP2 26.3.1", "known_error": "In our tests on 28 metals, its plasma frequencies missed the measured ones by 13% in the median and were mostly too high, most of all in the magnets Fe and FeSn, at 1.7 and 2.6 times the measured."}, "notes": ["BoltzTraP2 interpolated the bands from 478 irreducible k-points. The sums over the Fermi surface are at 300 K, without spin–orbit coupling. The plasma frequency is Drude's, unscreened. All electrons are taken to have one mean free path λ, which isn't calculated. Correlations that make electrons heavier are left out.", "These are the figures of the magnetic order that is given, and can change much with that order.", "The remaining notes are on the crystal's structure and ground state.", "r²SCAN can give a metal moments that are too large, or that the real one lacks, and can choose the wrong order."], "values": {"plasma_frequency_eV": 3.84, "rms_fermi_velocity_1e5_m_per_s": 6.56, "resistivity_times_mean_free_path_1e-16_ohm_m2": 23.3, "lowest_plasma_frequency_eV": 3.61, "highest_plasma_frequency_eV": 4.17, "resistivity_times_mean_free_path_along_best_axis_1e-16_ohm_m2": 20.0, "resistivity_times_mean_free_path_along_worst_axis_1e-16_ohm_m2": 25.8, "spin_polarisation_of_current_percent": 16}, "structure": {"cell": {"a": 4.461, "b": 13.386, "c": 6.294}, "sites": [["Mn", "4i", 0, 0.1682, 0], ["Rh", "4k", 0, 0, 0.2469], ["Rh", "8n", 0, 0.3313, 0.2425], ["In", "2b", 0.5, 0, 0], ["In", "2c", 0.5, 0, 0.5], ["In", "4j", 0, 0.1668, 0.5]], "relaxed_in": "r²SCAN", "starting_structure": "a calculated one from the Alexandria database"}, "ground_state": {"method": "r²SCAN", "program": "dft", "energy_above_hull_meV_per_atom": 14, "magnetic_order": "ferromagnetic"}, "notes_on_the_results": {"notes": ["The plasma frequency is 4.17 eV along a, 3.72 along b and 3.61 along c, with a root mean square of 3.84.", "The resistivity times λ is 20.0 × 10⁻¹⁶ Ω m² along a, 25.0 along b and 25.8 along c, with a harmonic mean of 23.3.", "The mean plasma frequency is 2.93 eV for the majority spin and 2.49 eV for the minority spin, which add in squares. In these sums the two spins have 0.10 and 0.10 states per eV and atom, with root-mean-square velocities of 7.01 and 6.06 × 10⁵ m/s. With one relaxation time, the current's spin polarisation is 16%, in favour of the majority spin.", "The remaining notes are on the crystal's structure and ground state.", "The crystal lies 14 meV per atom above another structure of this formula, one built by analogy with a form of TbRh₃In₂, in space group P-3m1."]}, "run_times": {"this_property": ["r²SCAN single point with band energies, 6 runs (12 atoms, 600 k-points, spin-polarised): from 38 s (bands at 192 k-points) to 2.2 min (bands at 320 k-points) on 16 vCPUs (Intel Xeon), summing to 6.2 min.", "BoltzTraP2, band interpolation and Boltzmann transport, 3 runs (12 atoms, 12 bands): from 11 s (83 irreducible k-points) to 12 s (478 irreducible k-points) on 4 vCPUs (AMD EPYC), summing to 34 s.", "Together these used 1.7 vCPU-hours."]}}